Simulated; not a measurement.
{"formula": "KMn2SnBr8", "space_group": "P-3", "property": "refractive index and optical absorption", "method": {"name": "r²SCAN+U+rVV10 by independent particles, moved to HSE06's gap, without excitons, local fields, phonons or spin–orbit coupling", "program": "dft", "known_error": "We have no test on magnets, and in our tests on 54 other crystals with direct gaps over 1.2 eV, it missed the refractive index measured below the gap by 3% on average."}, "notes": ["In a magnet one shift for all transitions is crude, and those within an ion's own shell, which colour many such crystals, are missing.", "HSE06 can hold up moments and open a false gap in a compound that is really a metal, as many with one d electron or a mixed valence are.", "The onsets share the error of HSE06's gap. We have no test on such magnets, and in our tests on 44 magnetic insulators of 3d metals HSE06 missed the measured gap by 0.7 eV on average.", "The remaining notes are on the crystal's structure and ground state.", "In our tests on five chlorides and bromides, the gap in r²SCAN with a U was up to 1.5 eV too narrow.", "r²SCAN+U+rVV10 can choose the wrong magnetic order, or give one to a crystal that really has none."], "caution": "The crystal's structure or ground state is in some doubt; see the notes after the results.", "structure": {"cell": {"a": 6.777, "c": 9.622}, "sites": [["K", "1a", 0, 0, 0], ["Mn", "2d", "1/3", "2/3", 0.25], ["Sn", "1b", 0, 0, 0.5], ["Br", "2d", "1/3", "2/3", -0.0023], ["Br", "6g", 0.0264, 0.3393, 0.6738]], "relaxed_in": "r²SCAN+U+rVV10 (U = 1.7 eV on Mn)", "starting_structure": "a calculated one from the Alexandria database"}, "values": {"refractive_index_at_long_wavelengths": 2.08, "electronic_permittivity": 4.31, "refractive_index_at_589_nm": 1.98, "refractive_index_at_589_nm_by_polarisation": {"across c": 2.16, "along c": 1.57}, "birefringence_at_long_wavelengths": 0.086, "birefringence_at_589_nm": 0.582, "abbe_number": null, "onset_of_direct_absorption_at_1_per_μm_eV": 1.49, "onset_above_band_gap_eV": 0.9, "onset_of_direct_absorption_at_10_per_μm_eV": 2.0, "direct_absorption_at_589_nm_per_μm": 9.3, "efficiency_of_an_ideal_solar_cell_0.5_μm_thick_by_direct_absorption_percent": 8.1}, "ground_state": {"method": "r²SCAN+U+rVV10", "program": "dft", "energy_above_hull_meV_per_atom": 127, "magnetic_order": "ferromagnetic"}, "notes_on_the_results": {"notes": ["Every transition is moved up by 0.55 eV, which makes the least direct gap 1.41 eV, as in HSE06. The band gap in HSE06 is 0.59 eV, and without a phonon or the flip of a spin nothing is absorbed between the two.", "The transition across r²SCAN+U+rVV10's least direct gap, at Γ, is weak: its Kane energy 2|p|²/m is 0.80 eV, as a mean over polarisations (1.2 across c and 0.00 along c). That is summed over the 2 transitions within about 0.03 eV of the lowest. The first transition at that point whose mean Kane energy is 1 eV or more lies 0.20 eV higher.", "Some polarisation reaches 1 per μm at 1.45 eV, and at 1.58 eV all of them do, a spread of 0.12 eV. By axis, it is first reached at 1.45 eV across c and 1.58 eV along c.", "Up to 8 eV, the mean ε₂, smoothed by 0.1 eV, has 5 peaks, of which the lowest in energy and the most prominent are 1.9 at 2.0 eV, 2.8 at 4.0 eV, 3.8 at 6.0 eV and 3.6 at 6.9 eV.", "Light of 589 nm lies above the direct gap, so the index there is the real part of a complex one, which we haven't tested and which can change fast with the wavelength. The mean index doesn't rise from 656 nm to 486, where it is 2.26 and 1.79, so it has no Abbe number.", "Sunlight (AM1.5G) offers 62.9 mA/cm² above the band gap of 0.59 eV, of which a film 500 nm thick on a mirror, with no reflection at its front, absorbs 29.6 by direct transitions. With only the radiative loss of a perfect absorber with that gap, a film's efficiency would be 8.1%.", "The remaining notes are on the crystal's structure and ground state.", "The gap depends on the magnetic order: on the k-points of the final runs in r²SCAN+U+rVV10, an order with opposed spins at +2.4 meV per Mn has a gap about 0.3 eV wider than the given order's."]}, "run_times": {"this_property": ["HSE06 single point with band energies, 2 runs (12 atoms, 18 k-points, bands at 4 k-points, spin-polarised): 24 to 39 s each on 16 vCPUs.", "PBEsol+U single point, 2 runs (12 atoms, 9 k-points, spin-polarised): 9 s each on 4 vCPUs (Intel Xeon).", "PBEsol+U search for the lowest filling of the orbitals (12 atoms, 9 k-points, spin-polarised, light settings): 11 s on 4 vCPUs (Intel Xeon).", "r²SCAN+U+rVV10 single point with independent-particle optics (12 atoms, 150 k-points, 75-point k-mesh for the optics, 136 bands, k·p interpolation between the k-points, spin-polarised): 61 s on 16 vCPUs (Intel Xeon).", "r²SCAN+U+rVV10 single point with independent-particle optics (12 atoms, 150 k-points, 1 k-point for the optics, 30 empty bands, spin-polarised): 79 s on 16 vCPUs (Intel Xeon).", "Together these used 56 vCPU-minutes."]}}